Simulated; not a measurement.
{"formula": "Mn5SnO12", "space_group": "C2/m", "property": "effective masses", "method": {"name": "r²SCAN+U+rVV10 without spin–orbit coupling or phonons, as the bare bands' conductivity masses, averaged over each edge's carriers at 300 K", "program": "The DFT code and BoltzTraP2 26.3.1"}, "notes": ["The layers lie in the ab plane.", "A carrier's mass is the harmonic mean over directions.", "The distance to the next band is the least at one k-point, among the states within 0.1 eV of the edge.", "A density-of-states mass is that of one band with both spins which would hold as many carriers.", "The moments are held in their order, which a real crystal may have lost at 300 K. Another order, even of nearly the same energy, can halve or double a heavy mass.", "The calculated cell is nearly 3 copies of a smaller one. That folds the bands, so the next band can be the same one, brought from another wavevector.", "These masses can depend strongly on the U, and with the same U two codes differed by a quarter in one of our tests. Real carriers in such a crystal may hop as small polarons, which are left out.", "The remaining notes are on the crystal's structure and ground state.", "In our tests on oxides, the gap in r²SCAN with a U missed measured ones by 0.5 eV on average, and was about as often too wide as too narrow.", "r²SCAN+U+rVV10 can choose the wrong magnetic order, or give one to a crystal that really has none."], "caution": "Some of these results are doubtful; see the notes after them.", "values": {"electron_mass_mₑ": 1.4, "electron_masses_by_direction_mₑ": {"along b": 1.1, "at 19° from a": 1.2, "at 19° from the normal to the ab plane": 2.5}, "electron_mass_within_layers_mₑ": 1.2, "electron_density_of_states_mass_mₑ": 1.4, "effective_density_of_conduction_states_at_300_K_per_cm3": 4.3e+19, "distance_to_the_next_conduction_band_of_its_spin_eV": 0.14, "distance_to_the_conduction_bottom_of_the_other_spin_eV": 0.88, "hole_mass_mₑ": 4.6, "hole_masses_by_direction_mₑ": {"at 14° from [101]": 3.8, "at 17° from [10−1]": 4.3, "along b": 6.2}, "hole_mass_within_layers_mₑ": 5.0, "hole_density_of_states_mass_mₑ": 9.7, "effective_density_of_valence_states_at_300_K_per_cm3": 7.6e+20, "distance_to_the_next_valence_band_of_its_spin_eV": 0.04, "distance_to_the_valence_top_of_the_other_spin_eV": 0.19}, "structure": {"cell": {"a": 5.066, "b": 8.775, "c": 8.939, "beta": 100.89}, "sites": [["Mn", "2a", 0, 0, 0], ["Mn", "4g", 0, 0.3331, 0], ["Mn", "4h", 0, 0.1667, 0.5], ["Sn", "2d", 0, 0.5, 0.5], ["O", "4i", 0.1824, 0, 0.6121], ["O", "4i", 0.3687, 0, 0.1058], ["O", "8j", 0.1319, 0.1666, 0.8955], ["O", "8j", 0.2149, 0.3225, 0.6121]], "relaxed_in": "r²SCAN+U+rVV10 (U = 1.7 eV on Mn)", "starting_structure": "a calculated one from the Alexandria database"}, "ground_state": {"method": "r²SCAN+U+rVV10", "program": "dft", "energy_above_hull_meV_per_atom": 140, "magnetic_order": "ferromagnetic"}, "notes_on_the_results": {"notes": ["A check of the slopes at some points suggests that the interpolation makes the holes about 8% too light."], "on_the_method": {"known_error": "We have no test on magnets or on bands as narrow as its holes', whose masses depend strongly on the functional and the U, and whose real carriers often hop as small polarons."}}, "run_times": {"this_property": ["r²SCAN+U+rVV10 single point with band energies, 6 runs (18 atoms, 240 k-points, spin-polarised): from 18 s (bands at 2 k-points) to 63 s (bands at 287 k-points) on 16 vCPUs (AMD EPYC), summing to 3.6 min.", "BoltzTraP2, band interpolation and Boltzmann transport (18 atoms, 9 bands, 460 irreducible k-points): 13 s on 4 vCPUs (Intel Xeon).", "Together these used 58 vCPU-minutes."]}}